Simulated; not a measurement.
{"formula": "Sc3ZnGa3", "space_group": "C2/m", "property": "Bader charges", "method": {"name": "r²SCAN, with Bader's analysis of the density", "program": "our DFT code", "known_error": "In our tests on over 100 crystals, our DFT code's and VASP's mean charges of an element differed by 0.01 e in the median, and by about 0.3 e at most, in perchlorates, where our DFT code's match a calculation with all the electrons."}, "notes": ["Sites are numbered by element in the order of the structure's list, and are given only where an element's atoms differ by 0.05 e or more.", "A Bader charge is not an oxidation state: in a salt it's usually smaller, and in an alloy it also counts how the atoms share the space.", "Our own script averages the atoms' charges, and gives any maximum of the density on a bond between two like atoms of a non-metal or metalloid to those atoms.", "Electrons between the atoms, as in an electride, count as an atom's unless the density has a maximum there."], "caution": "The crystal's structure or ground state is in some doubt; see the notes after the results.", "structure": {"cell": {"a": 10.138, "b": 4.14, "c": 13.315, "beta": 109.53}, "sites": [["Sc", "4i", 0.0317, 0, 0.3791], ["Sc", "4i", 0.1012, 0, 0.9216], ["Sc", "4i", 0.2357, 0, 0.2206], ["Zn", "4i", 0.2589, 0, 0.6076], ["Ga", "4i", 0.3715, 0, 0.4506], ["Ga", "4i", 0.3842, 0, 0.9258], ["Ga", "4i", 0.4755, 0, 0.7689]], "relaxed_in": "r²SCAN", "starting_structure": "a calculated one from the Alexandria database"}, "values": {"mean_charges_e": {"Sc": 1.5, "Zn": -0.6, "Ga": -1.3}, "charges_of_unlike_sites_e": {"Ga1": -0.83, "Ga2": -1.55, "Ga3": -1.51}, "mean_basin_volumes_Å3": {"Sc": 12.6, "Zn": 18.6, "Ga": 25.1}}, "ground_state": {"method": "r²SCAN", "program": "our DFT code", "energy_above_hull_meV_per_atom": 25, "magnetic_order": "ferromagnetic"}, "notes_on_the_results": {"notes": ["The remaining notes are on the crystal's structure and ground state.", "DFT often gives a metal weak moments that the real one lacks, so this one's may not be real."]}, "run_times": {"this_property": ["Our DFT code, r²SCAN single point with Bader charges (14 atoms, 400 k-points, spin-polarised): 94 s on 16 vCPUs (AMD EPYC)."]}}